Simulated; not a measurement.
{"formula": "La8Ge5As", "space_group": "I-4", "property": "electric field gradients and quadrupole couplings", "method": {"name": "r²SCAN", "program": "dft", "known_error": "In our tests on 74 crystals, 83 quadrupole couplings of various elements lay typically 10% from the measured ones, and within 25% four times in five, though small ones can be far off."}, "notes": ["The gradients are for atoms at rest. Vzz is the tensor's principal value of largest size. A coupling is the size of eQVzz/h, for the isotope's tabulated quadrupole moment Q (Stone, IAEA, INDC(NDS)-0833, 2021). A site's number counts its element's sites in the structure's order.", "At La1, La2, Ge1 and Ge2, a coarser mesh of k-points may change the gradient by up to a quarter, or by 0.04 × 10²¹ V/m² where it is small."], "structure": {"cell": {"a": 9.37, "c": 9.36}, "sites": [["La", "8g", 0.0656, 0.3156, 0.9399], ["La", "8g", 0.0677, 0.1841, 0.309], ["Ge", "2a", 0, 0, 0], ["Ge", "8g", 0.1255, 0.2489, 0.625], ["As", "2c", 0, 0.5, 0.25]], "relaxed_in": "r²SCAN", "starting_structure": "a calculated one from the Alexandria database"}, "values": {"sites": {"La1": {"Vzz_1e21_V_per_m2": -5.79, "asymmetry": 0.41, "isotope": "139La", "quadrupole_coupling_size_MHz": 28.8, "highest_NQR_line_MHz": 6.07}, "La2": {"Vzz_1e21_V_per_m2": -6.28, "asymmetry": 0.19, "isotope": "139La", "quadrupole_coupling_size_MHz": 31.3, "highest_NQR_line_MHz": 6.68}, "Ge1": {"Vzz_1e21_V_per_m2": 4.66, "asymmetry": 0.0, "isotope": "73Ge", "quadrupole_coupling_size_MHz": 22.1, "highest_NQR_line_MHz": 3.68}, "Ge2": {"Vzz_1e21_V_per_m2": 4.07, "asymmetry": 0.14, "isotope": "73Ge", "quadrupole_coupling_size_MHz": 19.3, "highest_NQR_line_MHz": 3.21}, "As": {"Vzz_1e21_V_per_m2": 5.94, "asymmetry": 0.0, "Vzz_axis": "along c", "isotope": "75As", "quadrupole_coupling_size_MHz": 44.7, "highest_NQR_line_MHz": 22.3}}}, "ground_state": {"method": "r²SCAN", "program": "dft", "energy_above_hull_meV_per_atom": 6, "magnetic_order": "none"}, "notes_on_the_results": {"notes": ["By Löwdin's projections, As's p orbital along the axis of Vzz holds 1.29 electrons, and the two across it 1.31 each on average. These counts move charge from anions to cations, so they compare only between sites with like neighbours, and to about 0.03 electron. In our tests an imbalance of under 0.2 electron followed the gradient poorly."]}, "run_times": {"this_property": ["r²SCAN single point with electric field gradients, 2 runs (14 atoms): 19 s (6×6×6 k-mesh) and 26 s (500 k-points) on 16 vCPUs (AMD EPYC).", "r²SCAN single point (14 atoms, 6×6×6 k-mesh): 30 s on 16 vCPUs (AMD EPYC).", "Together these used 20 vCPU-minutes."]}}